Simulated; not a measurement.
{"formula": "Li2CaCdSb2", "space_group": "Pmc2_1", "property": "electric field gradients and quadrupole couplings", "method": {"name": "r²SCAN", "program": "dft", "known_error": "In our tests on 74 crystals, 83 quadrupole couplings of various elements lay typically 10% from the measured ones, and within 25% four times in five, though small ones can be far off."}, "notes": ["The gradients are for atoms at rest. Vzz is the tensor's principal value of largest size. A coupling is the size of eQVzz/h, for the isotope's tabulated quadrupole moment Q (Stone, IAEA, INDC(NDS)-0833, 2021). A site's number counts its element's sites in the structure's order.", "Spin–orbit coupling is left out, which can move the gradients at and beside Sb. In our tests it moved some heavy elements' by next to nothing, and Bi's in Bi₂Se₃ by over half.", "The remaining notes are on the crystal's structure and ground state.", "With spin–orbit coupling a gap in r²SCAN is usually too narrow, so it needn't be nearer the real one than the gap without."], "caution": "Some of these results are doubtful; see the notes after them.", "values": {"sites": {"Li1": {"Vzz_1e21_V_per_m2": 0.048, "asymmetry": 0.71, "isotope": "7Li", "quadrupole_coupling_size_MHz": 0.046, "highest_NQR_line_MHz": 0.025}, "Li2": {"Vzz_1e21_V_per_m2": 0.025, "asymmetry": 0.46, "isotope": "7Li", "quadrupole_coupling_size_MHz": 0.024, "highest_NQR_line_MHz": 0.013}, "Ca": {"Vzz_1e21_V_per_m2": -0.52, "asymmetry": 0.88, "isotope": "43Ca", "quadrupole_coupling_size_MHz": 0.512, "highest_NQR_line_MHz": 0.101}, "Cd": {"Vzz_1e21_V_per_m2": 5.4, "asymmetry": 0.85}, "Sb1": {"Vzz_1e21_V_per_m2": -18.7, "asymmetry": 0.37, "Vzz_axis": "at 72° to its shortest bond (to Li)", "isotope": "121Sb", "quadrupole_coupling_size_MHz": 245, "highest_NQR_line_MHz": 71.8}, "Sb2": {"Vzz_1e21_V_per_m2": 16.4, "asymmetry": 0.84, "Vzz_axis": "at 52° to its shortest bond (to Li)", "isotope": "121Sb", "quadrupole_coupling_size_MHz": 215, "highest_NQR_line_MHz": 58.3}}}, "structure": {"cell": {"a": 4.541, "b": 8.485, "c": 7.688}, "sites": [["Li", "2a", 0, 0.1781, 0], ["Li", "2b", 0.5, 0.0757, 0.3239], ["Ca", "2a", 0, 0.4308, 0.3947], ["Cd", "2b", 0.5, 0.3026, 0.7316], ["Sb", "2a", 0, 0.1276, 0.626], ["Sb", "2b", 0.5, 0.3648, 0.1099]], "relaxed_in": "r²SCAN", "starting_structure": "a calculated one, made by putting other elements into a structure from the Materials Project or the Crystallography Open Database and relaxing it with the learned potential PET-OMat"}, "ground_state": {"method": "r²SCAN", "program": "dft", "energy_above_hull_meV_per_atom": 23, "magnetic_order": "none"}, "notes_on_the_results": {"notes": ["By Löwdin's projections, Sb1's p orbital along the axis of Vzz holds 1.61 electrons, and the two across it 1.48 each on average; Sb2's p orbital along the axis of Vzz holds 1.44 electrons, and the two across it 1.53 each on average. These counts move charge from anions to cations, so they compare only between sites with like neighbours, and to about 0.03 electron. In our tests an imbalance of under 0.2 electron followed the gradient poorly.", "Where the asymmetry is near 1, Vzz's sign and axis say little.", "The remaining notes are on the crystal's structure and ground state.", "Without spin–orbit coupling, a narrow gap in r²SCAN of a compound of Sb, Te, Hg or Tl can be too wide as well as too narrow."]}, "run_times": {"this_property": ["r²SCAN single point with electric field gradients (12 atoms, 144 k-points): 37 s on 4 vCPUs (Intel Xeon).", "r²SCAN single point (12 atoms, 144 k-points): 43 s on 4 vCPUs (Intel Xeon).", "Together these used 5.3 vCPU-minutes."]}}